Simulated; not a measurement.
{"formula": "VO", "space_group": "Pmmn", "property": "sound speeds, the Debye temperature, and rough estimates of the thermal conductivity", "method": {"name": "Christoffel's equation for sound, starting from the crystal as relaxed in rVV10", "program": "VASP 6.6.1", "in_general": "The elastic constants, from strained cells in the ground state's own method, give the speeds and the Debye temperature. Cahill's model gives the conductivity of a glass, and Slack's formula a rough one for the crystal, with no scattering calculated and the anharmonicity guessed from Poisson's ratio. In our test on 51 measured crystals, with r²SCAN's elastic constants, Slack's was typically off by a factor of 2.6, either way. The ground state's own program gives the stresses. Our own scripts fit the elastic constants to them, and apply the published formulas.", "caveats": ["Real VO has many of both its V and its O sites empty. This is the ideal structure, with none empty."]}, "structure": {"origin_choice": 2, "cell": {"a": 3.205, "b": 4.22, "c": 2.883}, "sites": [["V", "2a", 0.25, 0.25, 0.1897], ["O", "2b", 0.25, 0.75, 0.3034]], "relaxed_in": "rVV10", "starting_structure": "a calculated one from the Materials Project"}, "values": {"longitudinal_sound_speed_of_a_polycrystal_in_km/s": null, "shear_sound_speed_of_a_polycrystal_in_km/s": null, "Debye_mean_of_the_sound_speeds_in_km/s": null, "highest_sound_speed_in_any_direction_in_km/s": null, "lowest_sound_speed_in_any_direction_in_km/s": null, "acoustic_impedance_of_a_polycrystal_in_MRayl": null, "Debye_temperature_from_the_elastic_constants_in_K": null, "least_lattice_thermal_conductivity_at_300_K_by_Cahill's_model_in_W/(m_K)": null, "lattice_thermal_conductivity_at_300_K_by_Slack's_formula_in_W/(m_K)": null}, "notes_on_the_results": {"notes": ["Sound, from the elastic constants by VASP's rVV10: there are no speeds to give.", "Elastic constants in GPa (atoms relaxed under strains of about 1%, x along a and y in the plane of a and b): C₁₁ = 374, C₁₂ = 33.2, C₁₃ = 199, C₂₂ = 400, C₂₃ = 76.6, C₃₃ = 256, C₄₄ = −12.0, C₅₅ = 190, C₆₆ = 15.9.", "The crystal is mechanically unstable, and has no moduli: the strain ε₄ lowers its energy."]}, "run_times": {"this_calculation": ["The learned potential PET-OMat, finite-difference Hessian to precondition DFT's relaxation, 7 runs (8 atoms): 9 to 11 s each on 4 vCPUs (Intel Xeon), summing to 71 s.", "VASP, rVV10 relaxation in a fixed cell for the elastic constants, 7 runs (8 atoms, 630 k-points, spin-polarised): from 5.8 min (2 steps) to 14 min (4 steps) on 16 vCPUs, summing to 69 min.", "Together these used 18 vCPU-hours."]}}